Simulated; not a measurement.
{"formula": "Ti2MnCo", "space_group": "Fm-3m", "property": "Bader charges", "method": {"name": "r²SCAN, with Bader's analysis of the density", "program": "our DFT code", "known_error": "In our tests on over 100 crystals, our DFT code's and VASP's mean charges of an element differed by 0.01 e in the median, and by about 0.3 e at most, in perchlorates, where our DFT code's match a calculation with all the electrons."}, "notes": ["A Bader charge is not an oxidation state: in a salt it's usually smaller, and in an alloy it also counts how the atoms share the space.", "Our own script averages the atoms' charges, and gives any maximum of the density on a bond between two like atoms of a non-metal or metalloid to those atoms.", "Electrons between the atoms, as in an electride, count as an atom's unless the density has a maximum there.", "The remaining notes are on the crystal's structure and ground state.", "r²SCAN puts the magnetic metals Cr, Fe and Co too low in energy beside many of their compounds, so one that has been made can seem unstable, most of all where that element is among its competing phases.", "r²SCAN can give a metal moments that are too large, or that the real one lacks, and can choose the wrong order."], "values": {"mean_charges_e": {"Ti": 1.25, "Mn": -1.04, "Co": -1.46}, "mean_basin_volumes_Å3": {"Ti": 9.7, "Mn": 15.7, "Co": 16.5}}, "structure": {"cell": {"a": 5.908}, "sites": [["Ti", "8c", 0.25, 0.25, 0.25], ["Mn", "4a", 0, 0, 0], ["Co", "4b", 0.5, 0.5, 0.5]], "relaxed_in": "r²SCAN", "starting_structure": "a calculated one from the Open Quantum Materials Database"}, "ground_state": {"method": "r²SCAN", "program": "our DFT code", "energy_above_hull_meV_per_atom": 19, "magnetic_order": "antiferromagnetic"}, "notes_on_the_results": {"notes": ["The remaining notes are on the crystal's structure and ground state.", "The crystal lies 19 meV per atom above another structure of this formula, one from OQMD in space group P4/mmm."]}, "run_times": {"this_property": ["Our DFT code, r²SCAN single point with Bader charges (8 atoms, 2,048 k-points, spin-polarised): 63 s on 16 vCPUs (AMD EPYC)."]}}